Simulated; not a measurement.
{"formula": "C8H6O4S2W", "space_group": "P-1", "property": "band gap", "method": {"name": "HSE06, without phonons or spin–orbit coupling, but for the values that name the coupling", "program": "dft", "known_error": ""}, "notes": ["The change that spin–orbit coupling makes to the gap is from HSE06 made self-consistent with it."], "structure": {"cell": {"a": 6.827, "b": 7.483, "c": 12.104, "alpha": 95.04, "beta": 97.68, "gamma": 115.45}, "sites": [["W", "2i", -0.0014, 0.194, 0.2153], ["H", "2i", 0.1041, 0.3011, 0.6788], ["H", "2i", 0.1705, 0.6264, 0.3753], ["H", "2i", 0.2476, 0.171, 0.63], ["H", "2i", 0.3164, 0.8913, 0.4017], ["H", "2i", 0.3542, 0.4316, 0.6315], ["H", "2i", 0.414, 0.7467, 0.4793], ["C", "2i", 0.0782, 0.2559, 0.4983], ["C", "2i", 0.1066, 0.6377, 0.8756], ["C", "2i", 0.1311, 0.7638, 0.5286], ["C", "2i", 0.1247, 0.0049, 0.1684], ["C", "2i", 0.2017, 0.2916, 0.6164], ["C", "2i", 0.2566, 0.0163, 0.9001], ["C", "2i", 0.2658, 0.7565, 0.4415], ["C", "2i", 0.2775, 0.3803, 0.1668], ["O", "2i", 0.1587, 0.5362, 0.9245], ["O", "2i", 0.1918, 0.8937, 0.1433], ["O", "2i", 0.3984, 0.1399, 0.9653], ["O", "2i", 0.4366, 0.4936, 0.1434], ["S", "2i", 0.2226, 0.2438, 0.3936], ["S", "2i", 0.2558, 0.8022, 0.6688]], "relaxed_in": "r²SCAN+rVV10", "starting_structure": "a measured one from the Crystallography Open Database"}, "values": {"band_gap_eV": 2.53, "gap_type": "direct", "valence_top_at": "Γ", "conduction_bottom_at": "Γ", "least_direct_gap_eV": 2.53, "band_gap_with_spin_orbit_eV": 2.53, "least_direct_gap_with_spin_orbit_eV": 2.53}, "ground_state": {"method": "r²SCAN+rVV10", "program": "dft", "energy_above_hull_meV_per_atom": 344, "band_gap_eV": 1.98, "band_gap_with_spin_orbit_eV": 1.97, "magnetic_order": "none"}, "run_times": {"this_property": ["HSE06 single point with band energies (42 atoms, 18 k-points, bands at 7 k-points): 64 s on 32 vCPUs (Intel Xeon).", "HSE06 single point (42 atoms, 12 k-points): 23 s on 16 vCPUs (Intel Xeon).", "HSE06+SOC single point (42 atoms, 12 k-points): 3.5 min on 16 vCPUs (Intel Xeon).", "Together these used 95 vCPU-minutes."]}}